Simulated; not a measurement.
{"formula": "Ti3Cu4Sn2", "space_group": "P-62m", "property": "relaxed structure and formation energy", "method": {"name": "r²SCAN", "program": "dft", "known_error": "On alloys and other crystals with few anions or none in our tests, it missed measured formation enthalpies by 0.05 eV per atom and volumes by 1.5% on average. Its competing phases and elements may have used any of our builds. Put on one zero, their energies agreed within 0.13 meV per atom in nine of ten, but about one magnetic run in fifty ended in another state."}, "notes": ["A learned potential took the relaxation's first steps, and DFT finished it. No distortion of lower symmetry was looked for, except any that an order of spins or orbitals brings, so the crystal may be unstable against one.", "The values with spin–orbit coupling rest on a further run, with no atom moved. All the others leave it out.", "The hull is built from a list of measured and predicted phases of these elements, in the same method. Most of those were relaxed by a learned potential and then loosely by DFT, which in a few left the potential's cell as it was.", "In our tests the cohesive energies of 22 transition metals missed by 0.4 eV per atom on average, and a compound carries its elements' errors in proportion.", "The states at the Fermi level are averaged over about 0.1 eV.", "A label such as Cu1 counts that element's sites, in the structure's order.", "The formation energy is relative to ω-Ti (lower in r²SCAN than its usual form), fcc Cu and grey Sn.", "Our list of phases has no other structure of this formula, so none was compared.", "r²SCAN puts grey tin, the reference for Sn, about 0.1 eV per atom too far below white tin, the metal (against the real difference in Mehl et al., arXiv:2010.07168). So a metal's formation energy can be about 0.1 eV too high for each Sn atom, as our fit to measured intermetallics also finds, with a wide scatter. That changes its energy above the hull only where elemental Sn is a competing phase."], "structure": {"cell": {"a": 6.399, "c": 4.026}, "sites": [["Ti", "3f", 0.3967, 0, 0], ["Cu", "1a", 0, 0, 0], ["Cu", "3g", 0.7741, 0, 0.5], ["Sn", "2d", "1/3", "2/3", 0.5]], "relaxed_in": "r²SCAN", "before_relaxation": {"source": "a guess, made by putting other elements into a known structure and scaling its cell", "space_group": "P-62m", "cell": {"a": 6.471, "c": 4.046}, "sites": [["Ti", "3f", 0.4085, 0, 0], ["Cu", "1a", 0, 0, 0], ["Cu", "3g", 0.7614, 0, 0.5], ["Sn", "2d", "1/3", "2/3", 0.5]]}}, "values": {"formation_energy_eV_per_atom": -0.132, "energy_above_hull_meV_per_atom": 103, "cohesive_energy_eV_per_atom": 4.15, "band_gap_eV": 0.0, "states_at_fermi_level_per_eV_per_atom": 0.6, "unenhanced_sommerfeld_coefficient_mJ_per_K2_per_mol_of_atoms": 1.4, "density_g_per_cm3": 7.39, "volume_Å3_per_atom": 15.86, "magnetic_order": "none", "formation_energy_with_spin_orbit_eV_per_atom": -0.133, "band_gap_with_spin_orbit_eV": 0.0, "states_at_fermi_level_with_spin_orbit_per_eV_per_atom": 0.59, "dimensions_of_bonding": 3, "is_polar": false, "nearest_neighbours_Å": {"Cu–Cu": 2.48, "Ti–Cu": 2.54, "Cu–Sn": 2.55}, "neighbours": {"Ti": "7 Cu (1 at 2.54, 4 at 2.99 and 2 at 3.14 Å), 4 Sn at 2.81 Å and 4 Ti at 3.40 Å", "Cu1": "6 Cu at 2.48 Å and 3 Ti at 2.54 Å", "Cu2": "4 Cu (2 at 2.48 and 2 at 2.50 Å), 2 Sn at 2.55 Å and 6 Ti (4 at 2.99 and 2 at 3.14 Å)", "Sn": "3 Cu at 2.55 Å and 6 Ti at 2.81 Å"}, "shortest_distances_of_other_pairs_Å": {"Sn–Sn": 3.69}, "lowest_mixture_of_other_formulas": [{"formula": "Ti10CuSn7", "space_group": "P-31m", "share_of_atoms": 0.4, "formation_energy_eV_per_atom": -0.398, "structure_is_by_analogy": true}, {"formula": "Cu", "share_of_atoms": 0.4}, {"formula": "Ti5CuSn3", "space_group": "P6_3/mcm", "share_of_atoms": 0.2, "formation_energy_eV_per_atom": -0.382, "structure_is_from": "the Materials Project"}], "energy_above_that_mixture_meV_per_atom": 103}, "notes_on_the_results": {"notes": ["No lower state came from starting with parallel or opposed spins."]}, "run_times": {"relaxation_and_ground_state": ["The learned potential PET-MAD, first guess at the structure, which DFT may not use (9 atoms): 10 s on 4 vCPUs (AMD EPYC).", "r²SCAN single point, 9 runs: from 14 s (9 atoms, 324 k-points, light settings) to 67 s (18 atoms, 180 k-points, spin-polarised, light settings) on 4 vCPUs (Intel Xeon), summing to 5.2 min.", "r²SCAN single point, 3 runs (18 atoms, spin-polarised, light settings): from 36 s (162 k-points) to 49 s (180 k-points) on 16 vCPUs (Intel Xeon), summing to 2.0 min.", "r²SCAN relaxation (9 atoms, 324 k-points, 7 steps): 35 s on 4 vCPUs (Intel Xeon).", "r²SCAN single point with band energies (9 atoms, 360 k-points, bands at 164 k-points): 13 s on 16 vCPUs (Intel Xeon).", "r²SCAN single point with density of states (9 atoms, 175 k-points, 1,400-point k-mesh for the density of states): 13 s on 4 vCPUs (Intel Xeon).", "r²SCAN+SOC single point with density of states (9 atoms, 175 k-points, 1,400-point k-mesh for the density of states): 16 s on 16 vCPUs (AMD EPYC).", "Together these used 65 vCPU-minutes."]}}